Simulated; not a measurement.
{"formula": "Ti2W5", "space_group": "R-3m", "property": "surface energy and work function", "of": {"face": "(0 0 0 1)", "terminations": ["W, with W at 0.93 Å and W at 1.86 Å beneath it as cut", "Ti, with W at 1.01 Å beneath it as cut"]}, "method": {"name": "r²SCAN on a slab", "program": "dft", "known_error": "In our r²SCAN tests, work functions were 0.2 eV too low on average and up to 0.7 (37 faces of 16 crystals), and five elements' mean surface energies within 21% of measurement; compounds' are untested."}, "notes": ["The surface stress is rough: in our test on one face of a metal, it went from 0.8 to 1.9 N/m with the mesh and the thickness.", "The cut breaks 40.3 Ti–W (2.71 to 3.14 Å) and 28.8 W–W (2.66 to 3.18 Å) bonds per nm², for the two new faces together.", "The slab's two sides differ, so its energy and stress are their means, and any pair of numbers is in the order of the terminations.", "The slab is bare and stoichiometric. A learned potential (PET-OMat) chose its cut and starting positions, from which r²SCAN relaxed it, with its middle held. A reconstruction may have been missed, and no other thickness was tried.", "The values leave out spin–orbit coupling."], "values": {"mean_surface_energy_J_per_m2": 3.29, "work_function_eV": [4.4, 3.37], "mean_tensile_surface_stress_averaged_over_directions_N_per_m": 2.1, "outer_atoms_move_out_from_slab_middle_A": [{"W": -0.33}, {"Ti": -0.15}]}, "structure": {"cell": {"a": 4.481, "c": 19.14}, "sites": [["Ti", "6c", 0, 0, 0.4264], ["W", "3a", 0, 0, 0], ["W", "6c", 0, 0, 0.1457], ["W", "6c", 0, 0, 0.2846]], "relaxed_in": "r²SCAN", "starting_structure": "a guess, made by putting other elements into another crystal's structure, and relaxing or resizing it with learned potentials", "slab": {"atoms": 14, "thickness_A": 12.8, "surface_cell": {"a": 4.48, "b": 4.48, "gamma": 120.0}}}, "ground_state": {"method": "r²SCAN", "program": "dft", "energy_above_hull_meV_per_atom": 17, "magnetic_order": "none"}, "notes_on_the_results": {"notes": ["Another cut of this face gives 3.17 J/m², as the mean of its two sides."]}, "run_times": {"this_property": ["The learned potential PET-OMat, first guess at the structure, which DFT may not use (7 atoms): 8 s on 4 vCPUs (AMD EPYC).", "The learned potential PET-OMat, screening and relaxations of candidate slabs, 3 runs (at most 112 atoms): from 30 s (1 face) to 2.2 min (16 faces) on 16 vCPUs (AMD EPYC), summing to 3.3 min.", "r²SCAN relaxation in a fixed cell, 4 runs (cell with vacuum): from 16 s (14 atoms, 81 k-points, 6 steps) to 93 s (28 atoms, 81 k-points, 6 steps) on 16 vCPUs (Intel Xeon), summing to 3.1 min.", "r²SCAN single point, 2 runs (cell with vacuum): 58 s (35 atoms, 56 k-points) and 1.8 min (28 atoms, 104 k-points) on 16 vCPUs (Intel Xeon).", "r²SCAN single point, 5 runs: from 72 s (14 atoms, 169 k-points, cell with vacuum) to 3.8 min (7 atoms, 1,872 k-points) on 4 vCPUs (Intel Xeon), summing to 11 min.", "Together these used 3.2 vCPU-hours.", "These runs were for 4 cuts of its faces together."]}}